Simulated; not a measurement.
{"formula": "Cu3Au3Ga", "space_group": "P6_3/m", "property": "electric field gradients and quadrupole couplings", "method": {"name": "r²SCAN", "program": "dft", "known_error": "These runs use's own PAW data, which differ from the ground state's."}, "notes": ["The gradients are for atoms at rest. Vzz is the tensor's principal value of largest size. A coupling is the size of eQVzz/h, for the isotope's tabulated quadrupole moment Q (Stone, IAEA, INDC(NDS)-0833, 2021).", "Spin–orbit coupling is left out, which can move the gradients at and beside Au. In our tests it moved some heavy elements' by next to nothing, and Bi's in Bi₂Se₃ by over half."], "caution": "Some of these results are doubtful; see the notes after them.", "structure": {"cell": {"a": 7.249, "c": 4.528}, "sites": [["Cu", "6h", 0.4871, 0.112, 0.25], ["Au", "6h", 0.0589, 0.7949, 0.25], ["Ga", "2c", "1/3", "2/3", 0.25]], "relaxed_in": "r²SCAN", "starting_structure": "a calculated one from the Alexandria database"}, "values": {"sites": {"Cu": {"Vzz_1e21_V_per_m2": -1.95, "asymmetry": 0.25, "isotope": "63Cu", "quadrupole_coupling_size_MHz": 10.4, "highest_NQR_line_MHz": 5.23}, "Au": {"Vzz_1e21_V_per_m2": 3.92, "asymmetry": 0.85, "Vzz_axis": "at right angles to c (towards a neighbouring Ga)", "isotope": "197Au", "quadrupole_coupling_size_MHz": 51.8, "highest_NQR_line_MHz": 28.8}, "Ga": {"Vzz_1e21_V_per_m2": 1.01, "asymmetry": 0.0, "isotope": "69Ga", "quadrupole_coupling_size_MHz": 4.18, "highest_NQR_line_MHz": 2.09}}}, "ground_state": {"method": "r²SCAN", "program": "dft", "energy_above_hull_meV_per_atom": 31, "magnetic_order": "none"}, "notes_on_the_results": {"notes": ["At Au, a coarser mesh of k-points changes the gradient by 13%.", "By Löwdin's projections in the DFT code, Au's d orbitals hold 9.72 electrons, and dxy + dx²−y² − (dxz + dyz)/2 − dz² is +0.04, with z along the axis of Vzz. These counts move charge from anions to cations, so they compare only between sites with like neighbours, and to about 0.03 electron. A positive imbalance makes Vzz more positive, but uneven p orbitals, which aren't counted, often outweigh it.", "The gradient at Au is less sure than the known error says. Those of linear gold(I) were 11 to 38% too small, and those of square-planar gold(III) up to 1.9 mm/s off, most of all where the measured one is near zero.", "At Cu and Ga, a coarser mesh of k-points may change the gradient by up to a quarter, or by 0.04 × 10²¹ V/m² where it is small.", "Where the asymmetry is near 1, Vzz's sign and axis say little."]}, "run_times": {"this_property": ["r²SCAN single point with electric field gradients (14 atoms, 1,050 k-points): 1.8 min on 4 vCPUs (Intel Xeon).", "r²SCAN single point with electric field gradients on a coarser k-mesh as a check (14 atoms, 539 k-points): 25 s on 4 vCPUs (Intel Xeon).", "r²SCAN single point (14 atoms, 539 k-points): 23 s on 16 vCPUs (Intel Xeon).", "Together these used 15 vCPU-minutes."]}}